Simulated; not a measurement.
{"subject": "Diffusion of one Rh adatom on Rh(111) with Ta in a quarter of its top layer", "series": ["Rh adatoms on Rh(111), with a solute in a quarter of its top layer, in which the solute changes"], "substrate": "The cell has Rh₆₀Ta₄ and one adatom, in 10.69 × 10.69 Å at 60°, and is 22.1 Å high. It was cut from the fcc crystal (a = 3.780 Å in PBEsol), with close-packed rows along x, and its lowest 32 atoms are held. The added element's arrangement is a chosen model, p(2×2), and wasn't compared with others, such as mixed, clustered or misfitted ones. The clean slab was relaxed in each semilocal method, also from one random shake, which found nothing lower by over 0.02 eV. No other reconstruction was tried, whatever the real face does.", "method": {"PBEsol": "Plane-wave PAW in the DFT code, with a cutoff of 420 eV (the middle of a smooth one), 3 × 3 k-points centred on Γ, Gaussian smearing of 0.15 eV extrapolated to zero, and a dipole correction. Sites and saddles were run without spin, unless a test of each found a lower magnetic state. Each site and saddle is converged to 0.03 eV/Å on DFT's own forces, and each saddle's DFT curvature along its path is negative or nearly zero, unless a doubt says otherwise. Forces had an SCF tolerance of 1e-6 eV an atom, which is looser than the default. Each energy had the default, and the program's search for lower electronic states. In a magnetic slab that search keeps the order of the slab's moments.", "r²SCAN+rVV10": "Converged in the same way at its own lattice constant (+0.2%), with a cutoff of 450 eV. Its points began at PBEsol's, and it had no search of its own for other sites or paths.", "RPBE": "Converged in the same way at its own lattice constant (+1.9%), with a cutoff of 420 eV. Its points began at PBEsol's, and it had no search of its own for other sites or paths.", "search": "The learned potential PET-MAD-S v1.6.0, corrected to this case's 13 PBEsol points, proposed the structures. From 9 unlike places it found 4 sites and traced 5 paths between sites, and 6 exchanges with one surface atom, of which DFT followed the lowest if it came within about 0.6 eV of the hops. Every energy here is DFT's, but which sites a saddle joins, and the stability of each point in other directions, rest on that corrected potential. An exchange that DFT didn't follow can still end far below the adatom's lowest site.", "left_out": "The energies have no zero-point or thermal part, and no spin–orbit coupling. The cell is neutral, and the surface has no defects but those named."}, "known_errors": ["No measurement on a strained, capped, alloyed or partly covered metal was compared. Against 87 measured barriers on flat faces, mostly of metals, r²SCAN+rVV10's median error is 26% (0.08 eV), more often too high than too low, which misses our mark of 20%. Between cases that share an adatom or a substrate and differ by over 0.1 eV, it has the right order in 169 of 186 pairs, with a mean error of 47% of the mean difference. The measurements have errors too, and those of different laboratories sometimes differ severalfold. On the 67 that all three have, the median errors are 25% in r²SCAN+rVV10, 26% in PBEsol and 19% in RPBE.", "Against 26 measured adsorption energies of metal atoms, nearly all on metals, r²SCAN+rVV10's median error is 26% (0.53 eV; always guessing the measured median gives 15%), and it binds too strongly in 21. That misses our mark of 10%.", "A harder search from other starts, begun on another potential, was made for 24 random cases of this sort. It changed none of 31 barriers by over 0.03 eV, and 2 more had a value in only one of the searches. Rearranged structures are only met by chance, and it met one over 0.1 eV below the usual search's lowest in 1 of those cases. In one its lowest site was 1.6 eV (20%) higher.", "In 15 random cases on flat metals, two more layers with a finer k-mesh and more vacuum changed barriers by a mean of 0.01 eV (2% of their mean size) and at most 0.03 eV, and adsorption energies by a mean of 0.04 eV (1% or less of their mean size) and at most 0.14 eV. In 1 case the larger cell gave no barrier. In one more the two cells' lowest sites were unlike structures, 2.8 eV apart.", "In 11 random cases on flat metals, a wider cell changed barriers by a mean of 0.01 eV (3% of their mean size) and at most 0.07 eV, and adsorption energies by a mean of 0.04 eV (1% of their mean size) and at most 0.11 eV. In one more the two cells' lowest sites were unlike structures, 1.1 eV apart."], "meanings": "An adsorption energy is from the clean slab and the free atom, and is negative where the atom binds. A barrier for hopping is the highest saddle on the lowest route that was found from the adatom's lowest site to a copy of it, less that site's energy. A structure counts as rearranged, and not as a site, if an atom of the slab has left its place, or if the adatom lies over 2 Å below where it would touch the slab from above (by covalent radii).", "doubts": ["Some of these results are doubtful; see the notes after them."], "energies_eV": {"barrier for hopping, in the easiest direction": {"PBEsol": 0.573, "r²SCAN+rVV10": 0.594, "RPBE": 0.618}, "adsorption energy": {"PBEsol": -5.684, "r²SCAN+rVV10": -4.943, "RPBE": -4.421}}, "agreement_between_methods": ["The barrier for hopping spans 0.045 eV among these 3 methods, or 8% of their mean size.", "The adsorption energy spans 1.263 eV among these 3 methods, or 25% of their mean size.", "They agree on the sign of each energy that more than one of them gives."], "rates_per_second": {"about": "At 25, 100, 250 and 400 °C, for crossing one copy of that saddle from the site that its barrier counts from, by transition-state theory with no tunnelling or recrossing. Every method takes PBEsol's prefactors, which treat the adatom alone, on a held slab, as a quantum harmonic oscillator. The prefactors haven't been checked against measurements, and an error of 0.1 eV in a barrier changes a rate 49-fold at 25 °C and 5.6-fold at 400 °C.", "hopping, in the easiest direction": {"prefactor": "2.3e12, 2.3e12, 2.3e12, 2.3e12 (from vibrations of 2.4, 2.9 and 6.3 THz at the site, and 3.3 and 6.0 THz across the saddle)", "PBEsol": "4.7e2, 4.2e4, 6.9e6, 1.2e8", "r²SCAN+rVV10": "2.1e2, 2.2e4, 4.3e6, 8.1e7", "RPBE": "8.2e1, 1.0e4, 2.5e6, 5.4e7", "fastest_over_slowest": "5.8, 4.1, 2.7, 2.2"}}, "routes_in_PBEsol": {"barrier for hopping, in the easiest direction": "Routes of this height span the whole plane. On the corrected potential one of them has 4 moves, of 1.4, 1.4, 1.7 and 1.7 Å, and advances by (2.7, 4.6) Å."}, "sites_and_saddles_in_PBEsol": {"lowest site": {"place": "an hcp hollow (above an atom of the second layer)", "nearest_neighbours_A": "1 Ta at 2.35, 2 Rh at 2.53", "height_over_the_clean_slab's_outermost_atom_A": 1.89, "most_displaced_atom_of_the_slab": "Ta, by 0.13 Å", "adatom's_Bader_charge_e": -0.26, "adatom's_Hirshfeld_moment_muB": 0.0, "change_in_the_work_function_eV": -0.37, "atoms_around_the_adatom_A": "Rh 0.00 0.00 0.00; Ta 1.30 0.75 -1.81; Rh -0.12 -1.68 -1.88; Rh -1.52 0.73 -1.88; Rh 2.54 -1.62 -1.88; Rh -0.13 3.01 -1.88; Rh -2.82 -1.63 -1.88; Rh -0.11 -0.06 -4.05"}, "saddle of the hop": {"energy_over_the_lowest_site_eV": 0.573, "place": "0.3 Å from a bridge", "nearest_neighbours_A": "2 Rh at 2.41, 1 Rh at 2.75, 1 Ta at 3.15", "height_over_the_clean_slab's_outermost_atom_A": 1.93, "most_displaced_atom_of_the_slab": "Rh, by 0.10 Å", "adatom's_Bader_charge_e": -0.11, "adatom's_Hirshfeld_moment_muB": 0.0, "change_in_the_work_function_eV": -0.39, "adatom's_rough_share_of_the_motion_along_the_path": 0.9, "atoms_around_the_adatom_A": "Rh 0.00 0.00 0.00; Rh -0.52 1.34 -1.94; Rh 0.90 -1.12 -1.94; Rh -1.78 -1.03 -1.83; Ta 2.19 1.26 -1.87; Ta -0.47 -3.36 -1.93; Ta -3.15 1.27 -1.93; Rh 0.86 3.59 -1.93; Rh 3.54 -1.05 -1.93"}}, "clean_surface": {"work_function_eV": {"PBEsol": 5.16, "r²SCAN+rVV10": 5.17, "RPBE": 4.84}, "top_layer's_d_band_centre_from_the_Fermi_level_eV": {"PBEsol": {"Rh": -1.88, "Ta": 0.26}}, "largest_Hirshfeld_moment_of_an_atom_muB": {"PBEsol": 0.0, "r²SCAN+rVV10": 0.45, "RPBE": 0.0}}, "free_atom": {"moment_muB": {"PBEsol": 3.0, "r²SCAN+rVV10": 3.0, "RPBE": 3.0}}, "notes_on_the_results": {"doubts": ["For the lowest site and saddle of the hop, the program warned in r²SCAN+rVV10 that it couldn't confirm the electronic state as the lowest.", "For the lowest site, the program warned in RPBE that it couldn't rule out a lower magnetic state.", "The clean slab is magnetic in r²SCAN+rVV10 (up to 0.45 μB on an atom), but not in PBEsol and RPBE. That magnetism may be an error of the functional, which its values then carry."]}, "run_times": ["r²SCAN+rVV10 relaxation of a bulk metal in the DFT code (1 atoms): 9 s on 8 vCPUs (AMD EPYC).", "r²SCAN+rVV10 relaxation of a clean slab (64 atoms): 1,640 s on 16 vCPUs (AMD EPYC).", "PBEsol relaxation of a bulk metal in the DFT code (1 atoms): 8 s on 8 vCPUs (AMD EPYC).", "PBEsol relaxation of a clean slab, 2 runs (64 atoms): 71 to 263 s each on 16 vCPUs (AMD EPYC).", "search for sites and paths on the learned potential PET-MAD-S v1.6.0 (65 atoms): 306 s on 8 vCPUs (AMD EPYC).", "PBEsol single points that steer the search in the DFT code, 4 runs (65 atoms): 170 to 220 s each on 16 vCPUs (AMD EPYC).", "search for sites and paths on the learned potential PET-MAD-S v1.6.0, corrected to the DFT points so far, 2 runs (65 atoms): 278 to 450 s each on 8 vCPUs (AMD EPYC).", "PBEsol points that settle a minimum, and its search for lower states, in the DFT code (65 atoms): 487 s on 16 vCPUs (Intel Xeon).", "PBEsol points that settle a saddle, and its search for lower states, in the DFT code (65 atoms): 454 s on 16 vCPUs (AMD EPYC).", "PBEsol single point of a clean slab, with the search for lower states, in the DFT code (64 atoms): 370 s on 16 vCPUs (AMD EPYC).", "PBEsol states of a free atom in the DFT code (1 atoms): 15 s on 8 vCPUs (AMD EPYC).", "PBEsol single points for the adatom's vibrations in the DFT code, 2 runs (65 atoms): 120 to 148 s each on 16 vCPUs (AMD EPYC).", "r²SCAN+rVV10 single point of a clean slab, with the search for lower states, in the DFT code (64 atoms): 367 s on 16 vCPUs (AMD EPYC).", "r²SCAN+rVV10 states of a free atom in the DFT code (1 atoms): 35 s on 8 vCPUs (AMD EPYC).", "r²SCAN+rVV10 points that settle a minimum, and its search for lower states, in the DFT code (65 atoms): 975 s on 16 vCPUs (AMD EPYC).", "r²SCAN+rVV10 points that settle a saddle, and its search for lower states, in the DFT code (65 atoms): 965 s on 16 vCPUs (AMD EPYC).", "RPBE relaxation of a bulk metal in the DFT code (1 atoms): 8 s on 8 vCPUs (AMD EPYC).", "RPBE relaxation of a clean slab, 2 runs (64 atoms): 180 to 1,101 s each on 16 vCPUs (Intel Xeon).", "RPBE single point of a clean slab, with the search for lower states, in the DFT code (64 atoms): 1,056 s on 16 vCPUs (AMD EPYC).", "RPBE states of a free atom in the DFT code (1 atoms): 13 s on 8 vCPUs (AMD EPYC).", "RPBE points that settle a minimum, and its search for lower states, in the DFT code (65 atoms): 648 s on 16 vCPUs (AMD EPYC).", "RPBE points that settle a saddle, and its search for lower states, in the DFT code (65 atoms): 460 s on 16 vCPUs (AMD EPYC)."]}